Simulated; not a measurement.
{"property": "XPS core-level shifts at a defect", "host": "α-Al₂O₃", "formula": "Al2O3", "space_group": "R-3c", "defect": "Cd on a site of Al", "symbol": "Cd_Al(-1)", "charge": -1, "series": ["Core-level shifts of the host's atoms around a guest on a site of Al in α-Al₂O₃"], "method": "Every value is calculated by DFT, and not measured, in the plane-wave PAW program VASP 6.6.1. The cell has 190 sites, on a lattice from r²SCAN in our DFT code, with one mean-value k-point, a cutoff of 410 eV and the PAW files Al_GW, Cd and O. The start is the lowest state of this charge in an earlier search of many sites, shapes and spins, in r²SCAN and HSE06. Its relaxation is in the meta-GGA r²SCAN, as a closed shell. That state's bonds, charges and core levels are used to choose at most three atoms, within 5.5 Å of the defect. On that structure, r²SCAN, the screened hybrid HSE06 and the GGA PBEsol give each one's binding energy as the difference of two total energies (ΔSCF), without and with a whole core hole. Its electron leaves the cell, the valence electrons relax, and the atoms and the other core electrons are held. The hole has no spin, and there is no spin–orbit coupling. Such an energy holds a constant of the PAW file, so only its shift is given, from a reference in the same supercell. Our own code aligns each cell with the perfect one by its far atoms' core levels, and takes out the potential of a charged defect's images, as Kumagai and Oba's point charges (Phys. Rev. B 89, 195205) in the crystal's calculated static permittivity. Bader charges are from critic2, with the smooth valence density summed in the whole density's basins, so they can differ from all-electron ones. The warm-ups start from neutral atoms' density, which in a charged cell draws a harmless warning from VASP's mixer (BRMIX).", "definitions": "A positive shift is to a higher binding energy. It's that between two peaks of one sample, with one Fermi level, in the limit of few defects. A defect that moves the Fermi level also moves all the peaks together, which isn't counted. A charged defect's own potential is counted, with no screening by free carriers or by a nearby defect of the other sign. The initial-state part is from the Kohn–Sham core level in the ground state, and the screening part is the rest, which is negative where the electrons screen the hole better than at the reference. The final state is the one that an SCF with a closed shell reached, and there are no satellites, widths or intensities. Few atoms lie beside a dilute defect, so a shift doesn't show that its peak could be seen. A small v is a vacancy.", "lab_check": "This method missed its lab check, whose mark was a mean miss of 25%. On 36 shifts of a host's atom with one or two known bonds changed, r²SCAN's mean miss was 0.63 eV, or 56% of the measured shifts' mean size (59% in HSE06 and 52% in PBEsol). Of the 34 that were measured at 0.3 eV or more, it gave 33 the right sign and 1 almost no shift, but it gave the smaller shift of Si–H in silicon the wrong sign. All are lines of O, C, Si, Ge or As, so no metal's line was checked, and none was measured at a lone defect in a bulk crystal. They are of the same bond at a surface, at an interface or in a film, where its strain, screening and charge differ. Our shift was too large in 13 of the 14 where our defect was charged (mostly O–H), and too small in 15 of the 22 where it was neutral. On 6 shifts between two forms of a guest, mostly in heavily doped or implanted samples, r²SCAN's mean miss was 2.55 eV (89%), with every sign right. Most of that miss is from two shifts in SiO₂ between forms of opposite charge, which it made about 2.5 times too large.", "known_error": "In our tests in r²SCAN, a cell about twice as large moved 35 shifts at 16 charged defects by a mean 0.02 eV (1.5% of their mean size) and at most 0.08, and 12 shifts at 6 neutral ones by a mean 0.04 eV (6%) and at most 0.15, at a deep defect in silicon. A cutoff of 600 eV with harder PAW files for the light elements moved 20 shifts by a mean 0.01 eV (0.7%). Like atoms' core levels in the perfect cells differ by up to 0.04 eV, and mostly by under 0.01, so a shift of under 0.1 eV means little. Searching 47 defects again, with three times the random moves, found a state that was over 0.1 eV lower at 5 of their 154 stable charges (3%), all in oxides.", "notes": ["Cd's own line isn't given, as this defect is the reference for Cd's other forms in this crystal.", "In our tests on a few gas molecules, the frozen core of this PAW file for Al put two Al 2p shifts a mean 0.15 eV (12%) off all-electron ΔSCF's in PySCF."], "lines": [{"line": "O 1s", "atom": "O6", "which": "the O whose bonds the defect changes most, or one of several such, which is on or near a site of its own, 2.3 Å from the nearest part of the defect", "neighbours_in_r²SCAN": "3 Al at 1.81 to 1.93 Å and 1 Cd at 2.32 Å", "Bader_charge_in_r²SCAN_e": -1.62, "against": "the line of O in the perfect crystal", "shift_eV": {"r²SCAN": -1.06, "HSE06": -1.05, "PBEsol": -1.04}, "agreement_between_methods": "The three methods agree on the sign. They span 0.02 eV, or 2% of their mean size.", "parts_in_r²SCAN_eV": {"initial_state": -0.96, "screening": -0.1}, "alignment_and_images_included_in_r²SCAN_eV": -0.33, "reference_sites_in_r²SCAN": [{"neighbours": "4 Al at 1.86 to 1.97 Å", "Bader_charge_e": -1.67}]}, {"line": "Al 2p", "atom": "Al11", "which": "of the Al at and around the defect, the one with the largest initial-state shift, which is on or near a site of its own, 2.9 Å from the nearest part of the defect", "neighbours_in_r²SCAN": "6 O at 1.90 to 1.93 Å", "Bader_charge_in_r²SCAN_e": 2.51, "against": "the line of Al in the perfect crystal", "shift_eV": {"r²SCAN": -0.62, "HSE06": -0.62, "PBEsol": -0.61}, "agreement_between_methods": "The three methods agree on the sign. They span 0.01 eV, or 2% of their mean size.", "parts_in_r²SCAN_eV": {"initial_state": -0.61, "screening": -0.01}, "alignment_and_images_included_in_r²SCAN_eV": -0.33, "reference_sites_in_r²SCAN": [{"neighbours": "6 O at 1.86 to 1.97 Å", "Bader_charge_e": 2.51}]}], "structure_in_r²SCAN": {"shape": "One Cd lies on a 6-fold site of Al, with 6 O at 2.06 to 2.32 Å.", "largest_force_eV_per_Å": 0.01, "nearest_and_most_shifted_atoms": {"columns": "atom, x, y and z (Å from the defect's middle), Bader charge (e), and initial-state shift (eV; Al 2p and O 1s) from its own site in the perfect crystal, or for one of the defect's own atoms from its reference", "rows": ["Cd1 0.000 0.000 0.000 +1.28 –", "O2 -1.095 -1.639 0.599 -1.57 -0.78", "O3 -0.872 1.768 0.599 -1.57 -0.78", "O4 1.967 -0.128 0.599 -1.57 -0.78", "O5 -1.551 -0.045 -1.730 -1.62 -0.96", "O6 0.815 -1.321 -1.730 -1.62 -0.96", "O7 0.737 1.367 -1.730 -1.62 -0.96", "Al8 2.391 -1.371 -0.794 +2.51 -0.44", "Al9 -2.383 -1.385 -0.794 +2.51 -0.45", "Al10 -0.008 2.756 -0.794 +2.51 -0.44", "Al11 0.000 0.000 -2.869 +2.51 -0.61", "Al12 0.000 -2.804 1.408 +2.51 -0.44", "Al13 -2.428 1.403 1.408 +2.51 -0.44", "Al14 2.429 1.402 1.408 +2.51 -0.44", "O15 -1.647 0.110 2.687 -1.68 -0.23", "O16 0.728 -1.481 2.687 -1.68 -0.23", "O17 -0.720 4.114 0.539 -1.67 -0.60"]}, "primitive_cell_Å": ["-4.7596 0.0000 0.0000", "2.3798 -4.1219 0.0000", "-2.3798 1.3740 4.3321"], "supercell_matrix": [[-2, -3, -1], [0, 2, -1], [3, 0, -1]], "nearest_image_Å": 12.7}, "run_times": ["r²SCAN relaxation in VASP, with core levels and a triplet's single point (190 atoms): 575 s on 16 vCPUs (AMD EPYC).", "r²SCAN relaxation of the perfect cell in VASP, with core levels and Bader charges (190 atoms): 284 s on 16 vCPUs (AMD EPYC).", "r²SCAN single point in VASP, and its Bader charges in critic2, 2 runs (190 atoms): 226 to 275 s each on 16 vCPUs (AMD EPYC).", "r²SCAN single points without a core hole and with each, in VASP, from a semilocal warm-up, 3 runs (190 atoms): 305 to 796 s each on 16 vCPUs (AMD EPYC, Intel Xeon).", "HSE06 single point without a core hole, in VASP, from a semilocal warm-up, 2 runs (190 atoms): 826 to 979 s each on 16 vCPUs (AMD EPYC).", "HSE06 single point with a core hole, in VASP, from a semilocal warm-up, 4 runs (190 atoms): 964 to 1,187 s each on 16 vCPUs (AMD EPYC, Intel Xeon).", "PBEsol single points without a core hole and with each, in VASP, from a semilocal warm-up, 3 runs (190 atoms): 177 to 370 s each on 16 vCPUs (AMD EPYC, Intel Xeon).", "PBEsol single point without a core hole, in VASP, from a semilocal warm-up (190 atoms): 63 s on 16 vCPUs (Intel Xeon)."]}